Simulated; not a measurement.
{"formula": "Ag3CrO4F", "space_group": "P-43m", "property": "effective masses", "method": {"name": "r²SCAN without spin–orbit coupling or phonons, as the bare bands' conductivity masses, averaged over each edge's carriers at 300 K", "program": "The DFT code and BoltzTraP2 26.3.1"}, "notes": ["The distance to the next band is the least at one k-point, among the states within 0.1 eV of the edge.", "The remaining notes are on the crystal's structure and ground state.", "The gap in r²SCAN is typically 20 to 30% too narrow, by our tests."], "caution": "Some of these results are doubtful; see the notes after them.", "structure": {"cell": {"a": 5.033}, "sites": [["Ag", "3c", 0, 0.5, 0.5], ["Cr", "1a", 0, 0, 0], ["O", "4e", 0.1896, 0.1896, 0.1896], ["F", "1b", 0.5, 0.5, 0.5]], "relaxed_in": "r²SCAN", "starting_structure": "a calculated one, made by putting other elements into a structure from the Materials Project or the Crystallography Open Database and relaxing it with the learned potential PET-OMat"}, "values": {"electron_mass_mₑ": 2.8, "electron_density_of_states_mass_mₑ": 4.3, "effective_density_of_conduction_states_at_300_K_per_cm3": 2.2e+20, "conduction_bottom_at": "Γ", "distance_to_the_next_conduction_band_eV": 0.0, "hole_mass_mₑ": 1.4, "hole_density_of_states_mass_mₑ": 3.1, "effective_density_of_valence_states_at_300_K_per_cm3": 1.4e+20, "valence_top_at": "M", "distance_to_the_next_valence_band_eV": 0.3}, "ground_state": {"method": "r²SCAN", "program": "dft", "energy_above_hull_meV_per_atom": 12, "magnetic_order": "none"}, "notes_on_the_results": {"notes": ["Two bands meet at the conduction bottom.", "The gap of these bands, 1.45 eV, is well under HSE06's with spin–orbit coupling, 2.45, so their edges may be other states than the real ones, or have other shapes."], "on_the_method": {"known_error": "These bands' gap is far from HSE06's, which our tests don't cover, and a light band's mass can then be off by a factor of two or more."}}, "run_times": {"this_property": ["r²SCAN single point with band energies, 3 runs (9 atoms, 5×5×5 k-mesh): from 9 s (bands at 28 k-points) to 18 s (bands at 143 k-points) on 4 vCPUs (AMD EPYC), summing to 43 s.", "r²SCAN single point with band energies, 2 runs (9 atoms, 5×5×5 k-mesh, bands at 320 k-points): 10 to 12 s each on 16 vCPUs (AMD EPYC).", "BoltzTraP2, band interpolation and Boltzmann transport (9 atoms, 6 bands, 206 irreducible k-points): 8 s on 4 vCPUs (AMD EPYC).", "Together these used 9.3 vCPU-minutes."]}}